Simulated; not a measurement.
{"material": "amorphous Si₃N₄", "defect": "Br in place of N", "method": "These results are calculated by density functional theory, in the hybrid HSE06 unless a key names another functional. The film is modelled by 6 periodic cells, with no surface, which were chosen from 32 for a low energy, a wide gap and few dangling bonds. First learned NEP potentials quenched them from the melt at about 20 K/ps and a chosen density, with springs against gas molecules, and the learned PET-MAD-S 1.6 annealed those. r²SCAN then aged each by keeping whichever of over 100 local disturbances lowered it, and r²SCAN+rVV10 relaxed it to zero stress. Plain r²SCAN then relaxed its atoms once more. Each site is a random N atom of a cell. The film only relaxes about the defect, and isn't melted or annealed with it, so an impurity that was there during growth may be bonded otherwise. Our plane-wave PAW DFT code relaxed each charge at fixed volume and spin, first in r²SCAN (500 eV) from distorted starts and from the neighbouring charges' structures, and then in HSE06 (450 eV) from the best of those, at Γ. Spin–orbit coupling and zero-point motion are left out. Charged cells have Kumagai and Oba's correction, and vertical levels that of Gake et al., both in our own code, with the film's dielectric constants from perturbation theory in r²SCAN, at Γ in one to three of its cells. A carrier that is trapped away from the defect gets a point charge of its own, even in a neutral cell. Where such a neutral has one pair and no spin, the defect's point charge is shifted by the dipole of the ions' moves. With a distant carrier the correction is rough, and can be off by more than the error stated below.", "known_error": "In our tests, mostly on vacancies, H and main-group guests in oxides and nitrides, a site's thermodynamic level in HSE06 moved by 0.05 eV in VASP at the same structures (root mean square), by 0.2 in a cell four times as large, and by 0.2 with 60% more starts, which moved a mean of six sites by 0.1. Most hardly moved, and a few by 1 eV or more. Those starts moved HSE06's vertical levels by 0.4 eV, and formation energies in both HSE06 and r²SCAN by 0.2, apart from two sites in Si₃N₄. Where we compared them, HSE06's gaps of such cells lay from about 1.5 eV under measured ones (SiO₂ and AlN) to about 1 over (Nb₂O₅), so whether a level near an edge is in a real film's gap isn't settled.", "check_against_measurements": "We found no measured level of an identified defect in an amorphous nitride. In HSE06, eleven vertical levels in amorphous oxides were 0.9 eV from measured absorption, photoemission and detrapping energies (root mean square), which misses our bar of 0.6, though an absorption also has the attraction that these leave out. The error in a change was 1.2 eV, against 2.1 for predicting none. HSE06's thermodynamic levels in two silicate glasses failed against redox potentials in melts: under 80% of pairs were in order, and changes were worse than predicting none. A melt compensates each charge and these cells don't, and the errors follow the defect's charge, by about 1 eV for each unit.", "warnings": ["Some of these results are doubtful; see the notes after them."], "definitions": "A level is the Fermi level at which two relaxed charges are equal in energy, whatever barrier lies between them. A vertical level keeps the atoms of its first charge, and has no attraction between electron and hole. Each method's edges are its own highest filled and lowest empty levels of the same cell with nothing added. They can be tail states, and they and the film's own traps can lie on the miscoordinated atoms that a fast quench leaves. U is the level at which a charge gains an electron less that at which it loses one. It is given only at sites where every carrier is on or beside the defect, so its mean needn't be the difference of the mean levels. A carrier counts as spread if under about half of it lies in a sphere of 15 atoms' volume. So small a cell can't hold a shallow, hydrogen-like state. A state with no unpaired electron is spin-restricted. Each method has its own state of each charge, which is the lowest that it found before any correction, except that one with a spread carrier has to be 0.7 eV lower to count, and one with a carrier trapped elsewhere 0.5 eV. Charges that weren't tried can be lower, as the film itself can trap further carriers. A bond is any contact within 0.45 Å of the covalent radii's sum that no third atom bridges at over 80°. But two cations, or two anions, that have two N or O neighbours in common count as bonded only if they share a filled orbital near the gap. Formation energies have the Fermi level at the method's own valence edge, and exchange atoms with solid Br₂ and N₂ molecules. They leave out what the glass itself gained, where undoing the defect shows a gain. An atom's spin or share is that in its Voronoi cell. Where a state lists contacts between the film's cations, two that have an N or O neighbour in common appear only if they share a filled orbital near the gap. A real bond can be missing from that list.", "charges_tried": ["+2", "+1", "0", "−1"], "site": "1 of 6", "place_angstrom": [7.78, 2.88, 6.27], "bonds_of_the_N_that_was_there_in_r2scan": "Si at 1.69, Si at 1.74, Si at 1.80 Å", "the_host_cells_atoms_by_number_of_bonds_in_r2scan": {"N": {"2": 2, "3": 59, "4": 3}, "Si": {"4": 47, "5": 1}}, "structure_before_relaxing_made_from_the_r2scan_host": {"lattice_angstrom": [[10.575, -0.064, 0.261], [-0.064, 10.598, 0.263], [0.263, 0.264, 11.013]], "positions_angstrom": {"N1": [5.86, 10.84, 11.1], "N2": [1.04, 10.21, 10.11], "N3": [1.37, 6.85, 0.72], "N4": [6.43, 2.37, 1.78], "N5": [6.8, 9.66, 8.43], "N6": [8.39, 6.2, 10.45], "N7": [9.11, 1.7, 3.11], "N8": [3.41, 5.21, 10.64], "N9": [2.42, 2.71, 6.55], "N10": [6.67, 8.37, 11.04], "N11": [2.14, 8.82, 8.37], "N12": [4.31, 4.57, 7.54], "N13": [10.57, 7.93, 3.21], "N14": [2.46, 6.14, 8.75], "N15": [5.8, 4.85, 0.33], "N16": [7.61, 4.13, 3.67], "N17": [10.26, 10.36, 1.89], "N18": [6.0, 1.8, 7.98], "N19": [4.03, 0.7, 6.29], "N20": [1.61, 2.52, 3.01], "N21": [7.38, 2.46, 10.07], "N22": [0.66, 5.0, 5.82], "N23": [8.38, 9.47, 3.97], "N24": [6.26, 0.21, 5.34], "N25": [8.85, 6.24, 7.53], "N26": [10.48, 2.3, 5.57], "N27": [8.78, 1.52, 8.12], "N28": [8.35, 6.68, 4.36], "N29": [3.2, 0.76, 8.81], "N30": [2.04, 1.33, 0.42], "N31": [7.31, 10.53, 1.84], "N32": [10.16, 8.44, 5.83], "N33": [1.06, 0.19, 6.83], "N34": [1.49, 5.61, 3.24], "N35": [4.04, 6.52, 1.69], "N36": [0.43, 5.0, 10.42], "N37": [5.37, 7.15, 4.33], "N38": [10.44, 2.09, 10.45], "N39": [3.53, 3.65, 1.97], "N40": [6.86, 6.54, 2.11], "N41": [10.54, 3.8, 8.13], "N42": [7.3, 8.27, 6.18], "N43": [0.49, 6.99, 7.58], "N44": [6.46, 5.39, 5.93], "N45": [9.54, 5.72, 2.01], "N46": [3.12, 4.54, 4.73], "N47": [3.68, 8.89, 10.78], "N48": [2.29, 3.32, 9.22], "N49": [8.63, 10.54, 10.34], "N50": [7.07, 4.43, 8.45], "N51": [9.64, 9.11, 8.41], "N52": [4.94, 8.86, 2.1], "N53": [4.69, 2.59, 10.42], "N54": [8.99, 0.14, 5.95], "N55": [4.15, 0.78, 2.23], "N56": [5.3, 2.98, 5.49], "N57": [2.66, 7.0, 5.89], "N58": [3.76, 9.32, 4.57], "N59": [6.28, 6.78, 8.38], "N60": [2.3, 9.06, 2.24], "N61": [4.75, 8.52, 6.75], "N62": [8.3, 3.71, 0.99], "N63": [0.56, 10.64, 4.13], "Si64": [5.8, 1.62, 9.67], "Si65": [0.72, 9.53, 2.73], "Si66": [7.63, 9.87, 5.49], "Si67": [2.42, 4.09, 3.21], "Si68": [3.72, 9.75, 2.94], "Si69": [4.95, 8.96, 0.35], "Si70": [2.12, 7.3, 7.59], "Si71": [2.7, 9.78, 9.67], "Si72": [0.77, 0.85, 11.01], "Si73": [4.17, 4.9, 0.93], "Si74": [7.39, 2.81, 8.03], "Si75": [10.58, 10.13, 5.98], "Si76": [6.89, 6.89, 5.23], "Si77": [8.92, 1.62, 9.87], "Si78": [9.34, 8.07, 4.35], "Si79": [0.84, 3.38, 6.35], "Si80": [9.26, 5.02, 0.46], "Si81": [5.87, 5.29, 7.54], "Si82": [10.4, 5.42, 7.49], "Si83": [5.35, 7.23, 2.63], "Si84": [7.79, 5.95, 8.82], "Si85": [7.97, 2.89, 2.5], "Si86": [0.63, 3.56, 9.45], "Si87": [6.81, 3.87, 5.22], "Si88": [6.26, 8.34, 7.6], "Si89": [1.91, 5.74, 4.95], "Si90": [9.7, 7.76, 7.34], "Si91": [5.56, 1.5, 6.33], "Si92": [8.32, 10.19, 8.65], "Si93": [6.71, 3.36, 0.37], "Si94": [8.81, 0.06, 2.5], "Si95": [3.34, 4.7, 8.97], "Si96": [7.46, 9.94, 11.36], "Si97": [8.1, 5.7, 3.0], "Si98": [3.16, 2.06, 9.98], "Si99": [0.45, 6.52, 2.19], "Si100": [6.74, 6.39, 0.4], "Si101": [1.89, 6.0, 10.43], "Si102": [9.05, 1.78, 6.37], "Si103": [2.88, 2.01, 1.82], "Si104": [3.81, 3.69, 6.05], "Si105": [0.2, 1.76, 3.68], "Si106": [4.66, 10.0, 5.84], "Si107": [2.61, 1.06, 7.12], "Si108": [0.65, 9.73, 8.48], "Si109": [2.79, 7.73, 1.17], "Si110": [4.08, 7.78, 5.33], "Si111": [5.81, 0.81, 1.54], "Br112": [7.78, 2.88, 6.27]}}, "gap_in_hse06_ev": 4.44, "gap_in_r2scan_ev": 3.48, "levels": [{"charges": "+2/+1", "above_valence_edge_in_hse06_ev": 2.26, "below_conduction_edge_in_hse06_ev": 2.18, "above_valence_edge_in_r2scan_ev": 1.43, "notes_on_hse06": ["Here a carrier lies mainly on the film's atoms beyond the defect's first neighbours at charge +1, in a trap that the film has anyway or that the defect made."]}, {"charges": "+1/0", "above_valence_edge_in_hse06_ev": 1.47, "below_conduction_edge_in_hse06_ev": 2.97, "above_valence_edge_in_r2scan_ev": 0.88, "notes_on_hse06": ["Here a carrier lies mainly on the film's atoms beyond the defect's first neighbours at charge +1 and 0, in a trap that the film has anyway or that the defect made."]}, {"charges": "0/−1", "above_valence_edge_in_hse06_ev": 3.79, "below_conduction_edge_in_hse06_ev": 0.65, "above_valence_edge_in_r2scan_ev": 3.05, "notes_on_hse06": ["Here a carrier lies mainly on the film's atoms beyond the defect's first neighbours at charge 0 and −1, in a trap that the film has anyway or that the defect made."]}, {"charges": "+2/0", "above_valence_edge_in_hse06_ev": 1.86, "below_conduction_edge_in_hse06_ev": 2.57, "above_valence_edge_in_r2scan_ev": 1.15, "notes_on_hse06": ["Here a carrier lies mainly on the film's atoms beyond the defect's first neighbours at charge 0, in a trap that the film has anyway or that the defect made."]}], "states_in_hse06": [{"charge": "+2", "unpaired_electrons": 0, "lowest_of_the_charges_tried_at_fermi_levels": "below 1.86 eV", "formation_energy_in_r2scan_ev": 2.84, "correction_included_in_hse06_ev": 0.98, "bonds_of_the_added_Br": "Si at 2.21, Si at 2.41 Å", "other_minima": [{"uncorrected_energy_over_this_in_hse06_ev": 0.35, "unpaired_electrons": 0}], "unpaired_electrons_tried_in_either_method": [0], "starts": {"HSE06": 2, "r²SCAN": 13}, "largest_force_ev_per_angstrom": 0.028, "relaxed_positions_of_atoms_that_moved_over_0.15_angstrom": {"N2": [1.15, 10.18, 10.22], "N9": [2.51, 2.8, 6.65], "N11": [2.15, 8.95, 8.29], "N16": [7.37, 4.17, 3.47], "N23": [8.62, 9.56, 4.15], "N26": [10.72, 2.17, 5.67], "N27": [8.87, 1.44, 8.21], "N28": [8.2, 6.62, 4.27], "N29": [3.39, 0.8, 8.95], "N31": [7.3, 10.42, 1.95], "N32": [10.11, 8.21, 5.74], "N33": [0.96, 0.63, 7.36], "N44": [6.32, 5.46, 5.88], "Si66": [7.57, 9.92, 5.66], "Si74": [7.49, 2.76, 8.22], "Si75": [10.06, 9.84, 5.3], "Si78": [9.28, 7.88, 4.27], "Si87": [6.5, 4.04, 4.96], "Si92": [8.33, 10.09, 8.77], "Si97": [8.0, 5.68, 2.87], "Si98": [3.25, 2.13, 10.1], "Si102": [10.07, 1.16, 6.92], "Si107": [2.65, 1.22, 7.34], "Br112": [8.23, 3.11, 5.95]}}, {"charge": "+1", "unpaired_electrons": 1, "carriers": "some trapped elsewhere in the film", "formation_energy_in_r2scan_ev": 4.28, "correction_included_in_hse06_ev": 0.57, "bonds_of_the_added_Br": "Si at 2.18, Si at 2.46 Å", "atoms_with_most_spin": [{"atom": "Si96", "spin": 0.62, "from_the_added_atom_angstrom": 6.8, "bonds": "N at 1.72, N at 1.73, N at 1.94 Å"}], "other_minima": [{"uncorrected_energy_over_this_in_hse06_ev": 0.94, "unpaired_electrons": 1, "carriers": "on or beside the defect"}, {"uncorrected_energy_over_this_in_hse06_ev": 0.99, "unpaired_electrons": 1, "carriers": "on or beside the defect"}], "unpaired_electrons_tried_in_either_method": [1], "starts": {"HSE06": 3, "r²SCAN": 20}, "largest_force_ev_per_angstrom": 0.032, "relaxed_positions_of_atoms_that_moved_over_0.15_angstrom": {"N1": [5.71, 11.0, 11.11], "N2": [1.12, 10.13, 10.31], "N5": [6.85, 9.53, 8.21], "N10": [6.9, 8.48, 10.81], "N16": [7.31, 4.23, 3.45], "N19": [3.86, 0.69, 6.42], "N23": [8.73, 9.54, 4.06], "N24": [6.15, 0.2, 5.58], "N26": [10.65, 2.13, 5.74], "N27": [8.91, 1.75, 8.24], "N28": [8.18, 6.67, 4.24], "N29": [3.26, 0.79, 8.95], "N31": [7.29, 10.48, 2.05], "N32": [10.01, 8.25, 5.8], "N33": [0.83, 0.55, 7.45], "N40": [6.84, 6.67, 1.95], "N42": [7.15, 8.21, 6.19], "N44": [6.27, 5.46, 5.87], "N47": [3.8, 8.87, 10.7], "N49": [8.55, 10.46, 10.54], "N51": [9.54, 8.9, 8.66], "N53": [4.71, 2.8, 10.33], "N54": [8.98, 0.05, 6.19], "N61": [4.59, 8.45, 6.77], "Si66": [7.37, 9.91, 6.51], "Si69": [5.09, 9.1, 0.25], "Si74": [7.49, 2.73, 8.22], "Si75": [9.88, 9.87, 5.32], "Si76": [6.76, 6.94, 5.14], "Si78": [9.29, 7.92, 4.25], "Si87": [6.44, 4.03, 4.95], "Si88": [6.07, 8.13, 7.57], "Si91": [5.4, 1.52, 6.42], "Si92": [8.03, 9.33, 9.38], "Si94": [8.86, 0.17, 2.61], "Si96": [8.07, 9.55, 11.93], "Si97": [8.0, 5.73, 2.84], "Si102": [9.97, 1.15, 7.02], "Si105": [0.29, 1.75, 3.8], "Si106": [4.53, 10.0, 5.92], "Si107": [2.52, 1.17, 7.37], "Si108": [0.54, 9.72, 8.73], "Br112": [8.15, 3.04, 5.87]}}, {"charge": "0", "unpaired_electrons": 0, "carriers": "some trapped elsewhere in the film", "lowest_of_the_charges_tried_at_fermi_levels": "above 1.86 eV and below 3.79 eV", "formation_energy_in_r2scan_ev": 5.15, "correction_included_in_hse06_ev": 0.04, "bonds_of_the_added_Br": "Si at 2.17, Si at 2.48 Å", "trapped_pairs": [{"what": "a pair of electrons", "mainly_on": [{"atom": "Si96", "share": 0.46, "from_the_added_atom_angstrom": 6.7, "bonds": "N at 1.80, N at 1.84 Å"}, {"atom": "N31", "share": 0.1, "from_the_added_atom_angstrom": 5.2, "bonds": "Si at 1.70, Si at 1.75, Si at 1.84 Å"}]}], "unpaired_electrons_tried_in_either_method": [0, 2], "starts": {"HSE06": 1, "r²SCAN": 41}, "largest_force_ev_per_angstrom": 0.039, "relaxed_positions_of_atoms_that_moved_over_0.15_angstrom": {"N1": [5.74, 10.98, 11.09], "N2": [1.11, 10.13, 10.33], "N5": [6.86, 9.53, 8.22], "N7": [9.18, 1.85, 3.18], "N10": [6.77, 8.35, 10.66], "N16": [7.32, 4.24, 3.45], "N19": [3.86, 0.68, 6.42], "N23": [8.75, 9.57, 4.08], "N24": [6.16, 0.2, 5.59], "N26": [10.65, 2.12, 5.76], "N27": [8.92, 1.77, 8.25], "N28": [8.17, 6.69, 4.21], "N29": [3.25, 0.78, 8.95], "N31": [7.39, 10.53, 2.02], "N32": [9.99, 8.24, 5.81], "N33": [0.82, 0.53, 7.46], "N40": [6.81, 6.62, 1.93], "N42": [7.14, 8.21, 6.19], "N44": [6.27, 5.45, 5.85], "N49": [8.57, 10.45, 10.55], "N51": [9.51, 8.86, 8.7], "N52": [5.03, 8.88, 1.98], "N53": [4.7, 2.79, 10.31], "N54": [8.99, 0.05, 6.21], "N61": [4.58, 8.45, 6.77], "Si66": [7.37, 9.91, 6.54], "Si69": [5.15, 9.06, 0.22], "Si74": [7.49, 2.73, 8.23], "Si75": [9.88, 9.87, 5.34], "Si76": [6.76, 6.94, 5.13], "Si77": [8.92, 1.48, 9.93], "Si78": [9.28, 7.94, 4.25], "Si87": [6.45, 4.03, 4.94], "Si88": [6.07, 8.13, 7.58], "Si91": [5.4, 1.51, 6.43], "Si92": [7.97, 9.27, 9.48], "Si94": [8.86, 0.22, 2.65], "Si96": [8.5, 9.48, 12.07], "Si97": [7.99, 5.75, 2.82], "Si100": [6.7, 6.38, 0.23], "Si102": [9.97, 1.15, 7.04], "Si105": [0.32, 1.76, 3.82], "Si107": [2.52, 1.16, 7.37], "Si108": [0.51, 9.71, 8.76], "Si111": [5.92, 0.73, 1.47], "Br112": [8.15, 3.03, 5.86]}}, {"charge": "−1", "unpaired_electrons": 1, "carriers": "some trapped elsewhere in the film", "lowest_of_the_charges_tried_at_fermi_levels": "above 3.79 eV", "formation_energy_in_r2scan_ev": 8.2, "correction_included_in_hse06_ev": 0.26, "bonds_of_the_added_Br": "Si at 2.38, Si at 2.41 Å", "atoms_with_most_spin": [{"atom": "Si87", "spin": 0.57, "from_the_added_atom_angstrom": 2.4, "bonds": "N at 1.78, N at 1.83, N at 1.87, Br at 2.38 Å"}, {"atom": "N16", "spin": 0.12, "from_the_added_atom_angstrom": 2.7, "bonds": "Si at 1.71, Si at 1.71, Si at 1.87 Å"}], "trapped_pairs": [{"what": "a pair of electrons", "mainly_on": [{"atom": "Si96", "share": 0.46, "from_the_added_atom_angstrom": 6.7, "bonds": "N at 1.81, N at 1.83 Å"}, {"atom": "N31", "share": 0.1, "from_the_added_atom_angstrom": 5.1, "bonds": "Si at 1.70, Si at 1.75, Si at 1.83 Å"}]}], "unpaired_electrons_tried_in_either_method": [1], "starts": {"HSE06": 1, "r²SCAN": 32}, "largest_force_ev_per_angstrom": 0.029, "relaxed_positions_of_atoms_that_moved_over_0.15_angstrom": {"N1": [5.75, 10.99, 11.12], "N2": [1.09, 10.12, 10.33], "N5": [6.84, 9.51, 8.23], "N7": [9.23, 1.83, 3.15], "N9": [2.37, 2.74, 6.69], "N10": [6.78, 8.36, 10.67], "N11": [2.01, 8.9, 8.37], "N16": [7.56, 4.25, 3.44], "N19": [3.81, 0.63, 6.45], "N23": [8.76, 9.57, 4.07], "N24": [6.11, 0.18, 5.62], "N26": [10.61, 2.14, 5.74], "N27": [8.9, 1.78, 8.23], "N28": [8.18, 6.72, 4.21], "N29": [3.19, 0.79, 8.96], "N31": [7.4, 10.53, 2.02], "N32": [9.99, 8.25, 5.82], "N33": [0.78, 0.53, 7.45], "N40": [6.83, 6.62, 1.94], "N42": [7.13, 8.2, 6.19], "N44": [6.27, 5.43, 5.83], "N49": [8.56, 10.46, 10.53], "N51": [9.5, 8.86, 8.7], "N53": [4.69, 2.78, 10.34], "N54": [8.96, 0.04, 6.21], "N56": [5.08, 2.91, 5.55], "N59": [6.21, 6.62, 8.38], "N61": [4.56, 8.42, 6.77], "Si66": [7.34, 9.9, 6.55], "Si69": [5.15, 9.08, 0.23], "Si74": [7.45, 2.71, 8.16], "Si75": [9.88, 9.88, 5.35], "Si76": [6.76, 6.91, 5.14], "Si78": [9.3, 7.95, 4.25], "Si81": [5.84, 5.17, 7.45], "Si87": [6.17, 4.08, 4.67], "Si88": [6.06, 8.1, 7.57], "Si91": [5.35, 1.5, 6.47], "Si92": [7.96, 9.27, 9.48], "Si94": [8.88, 0.22, 2.64], "Si96": [8.49, 9.48, 12.05], "Si97": [8.05, 5.76, 2.82], "Si100": [6.71, 6.38, 0.24], "Si102": [9.92, 1.16, 7.02], "Si105": [0.31, 1.76, 3.81], "Si106": [4.5, 9.98, 5.94], "Si107": [2.47, 1.14, 7.37], "Si108": [0.48, 9.71, 8.75], "Si111": [5.94, 0.76, 1.48], "Br112": [7.93, 2.95, 5.81]}}], "notes_on_the_results": {"warnings": ["In Si₃N₄, in both HSE06 and r²SCAN, a longer search lowered a few sites of defects in place of N by 2 eV or more, as the network rebonded about them, so these formation energies are the least settled."]}}